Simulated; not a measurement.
{"formula": "Cs3Sc2PuS6", "space_group": "C2/m", "property": "effective masses", "method": {"name": "r²SCAN+rVV10 without spin–orbit coupling or phonons, as the bare bands' conductivity masses, averaged over each edge's carriers at 300 K", "program": "The DFT code and BoltzTraP2 26.3.1"}, "notes": ["A carrier's mass is the harmonic mean over directions.", "The distance to the next band is the least at one k-point, among the states within 0.1 eV of the edge.", "The masses are averaged over magnetic domains.", "The moments are held in their order, which a real crystal may have lost at 300 K. Another order, even of nearly the same energy, can halve or double a heavy mass.", "Values are capped at 50 mₑ. A heavier mass is only rough, and the interpolation's noise can make it far too light.", "In reality an actinide's 5f bands are much changed by spin–orbit coupling and by correlation, which are left out, so the figures for any edge that is made of them are only a rough guide.", "The remaining notes are on the crystal's structure and ground state.", "A partly filled 5f shell has several states in r²SCAN, and a calculation can end in one that is up to 0.1 eV per atom above the lowest, with another gap and another ranking of the magnetic orders.", "r²SCAN puts the filled 5f levels of plutonium too high and the empty ones too low, so the real gap may be much wider than r²SCAN's.", "With spin–orbit coupling a gap in r²SCAN+rVV10 is usually too narrow, so it needn't be nearer the real one than the gap without.", "r²SCAN+rVV10 can choose the wrong magnetic order, or give one to a crystal that really has none."], "caution": "Some of these results are doubtful; see the notes after them.", "values": {"electron_mass_mₑ": 2.6, "electron_masses_by_direction_mₑ": {"at 7° from a": 2.2, "along b": 2.5, "at 7° from the normal to the ab plane": 3.6}, "electron_density_of_states_mass_mₑ": 3.1, "effective_density_of_conduction_states_at_300_K_per_cm3": 1.4e+20, "distance_to_the_next_conduction_band_of_its_spin_eV": 0.0, "hole_mass_mₑ": "over 50", "hole_masses_by_direction_mₑ": {"along b": "over 50", "at 3° from a": "over 50", "at 3° from the normal to the ab plane": "over 50"}, "hole_density_of_states_mass_mₑ": 20, "effective_density_of_valence_states_at_300_K_per_cm3": 2.2e+21, "distance_to_the_next_valence_band_of_its_spin_eV": 0.14}, "structure": {"cell": {"a": 6.863, "b": 11.886, "c": 8.275, "beta": 106.03}, "sites": [["Cs", "2a", 0, 0, 0], ["Cs", "4g", 0, 0.3356, 0], ["Sc", "4h", 0, 0.1668, 0.5], ["Pu", "2d", 0, 0.5, 0.5], ["S", "4i", 0.208, 0, 0.6763], ["S", "8j", 0.2348, 0.3246, 0.6777]], "relaxed_in": "r²SCAN+rVV10", "starting_structure": "a calculated one from the Alexandria database"}, "ground_state": {"method": "r²SCAN+rVV10", "program": "dft", "energy_above_hull_meV_per_atom": 12, "magnetic_order": "antiferromagnetic", "kind_of_order_is_decided_in_this_method": false}, "notes_on_the_results": {"notes": ["Holes: 140 mₑ along b, 380 at 3° from a and 4000 at 3° from the normal to the ab plane, with a harmonic mean of 310. Their density-of-states mass, with all bands and valleys, is 19.9 mₑ. At the edge's own wavevector, the next band of its spin lies 0.18 eV lower. Among the states within 0.1 eV of the edge, that vertical distance falls to about 0.14 eV.", "HSE06 puts a band edge in another valley, so the masses may differ from these.", "The gap of these bands, 0.86 eV, is well under HSE06's, 2.23, so their edges may be other states than the real ones, or have other shapes.", "The magnetic cell is twice as large as the crystal's primitive cell. That folds the bands, so the next band can be the same one, brought from another wavevector.", "The remaining notes are on the crystal's structure and ground state.", "The ground state's moments on plutonium are the spins alone, without the orbital moments that spin–orbit coupling brings. The real moments on plutonium, and their order, may be quite different, or they may vanish.", "The magnetic order is undecided, since the lowest states are too close to rank with confidence.", "The gap depends on the order: in r²SCAN+rVV10 and on the same k-points, another state, with a net moment of 5.0 μB per formula unit, has a gap that is 0.08 eV narrower.", "In its magnetic order, a distortion strains the crystal by up to 0.2%, which is averaged out in the structure that is given."], "on_the_method": {"known_error": "We have no test on magnets or on bands as narrow as its holes', whose masses depend strongly on the functional, and whose real carriers often hop as small polarons."}}, "run_times": {"this_property": ["r²SCAN+rVV10 single point with band energies, 7 runs (24 atoms, 72 k-points, spin-polarised): from 8.9 min (bands at 271 k-points) to 20 min (bands at 320 k-points) on 16 vCPUs (Intel Xeon), summing to 87 min.", "BoltzTraP2, band interpolation and Boltzmann transport (24 atoms, 16 bands, 607 irreducible k-points): 34 s on 4 vCPUs (AMD EPYC).", "Together these used 23 vCPU-hours."]}}